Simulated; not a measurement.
{"formula": "CaZrO3", "space_group": "Cmcm", "property": "phonon spectrum", "method": {"name": "harmonic phonons by finite displacements in r²SCAN", "program": "The DFT code for the forces and phonopy 4.13 for the interpolation, with our own scripts for the force constants and sums", "known_error": "In our tests of r²SCAN on insulators without moments, the highest optical frequency at Γ, without any longitudinal shift, was typically 1.3% from the measured one (91 crystals) and the entropy at 298 K 1.2% (62), with nine in ten within about 6 and 4%, but one soft polar mode was 30% too low."}, "notes": ["The force constants are from frozen waves at 12 distinct wavevectors, on a superlattice that is at least 12 Å across.", "The LO–TO splitting is from Born charges and ε∞ found by perturbation theory with r²SCAN.", "The sums over the modes are given whether or not the crystal survives to each temperature, and leave out anharmonicity and thermal expansion.", "An instability between the calculated wavevectors could be missed, as could a weak one to a uniform strain.", "The Debye temperature is that of a Debye spectrum with the same mean frequency, and can lie far from the usual one, which rests on the sound waves.", "The dispersion's lines are in the reciprocal axes of the conventional cell, and run from Γ up to the wave that doubles the primitive cell. A point with * is interpolated, which is least sure for the lowest branches, and can make a real mode imaginary. At ζ = 0 the longitudinal modes have their shift for that direction.", "Wavevectors q are in the reciprocal axes of the conventional cell. After ≡ comes the shortest equivalent one.", "The remaining notes are on the crystal's structure and ground state.", "The gap in r²SCAN is typically 20 to 30% too narrow, by our tests."], "structure": {"cell": {"a": 3.175, "b": 10.395, "c": 7.657}, "sites": [["Ca", "4c", 0, 0.2601, 0.25], ["Zr", "4a", 0, 0, 0], ["O", "4c", 0, 0.9196, 0.25], ["O", "8f", 0, 0.372, 0.5605]], "relaxed_in": "r²SCAN", "starting_structure": "a calculated one from the Open Quantum Materials Database"}, "values": {"has_imaginary_modes": false, "highest_frequency_cm-1": 720, "optical_frequencies_at_gamma_cm-1": [75, 130, 152, 152, 168, 193, 222, 238, 242, 261, 265, 266, 301, 333, 360, 368, 377, 387, 419, 419, 427, 441, 502, 523, 526, 591, 719], "frequencies_at_zone_boundary_cm-1": {"q = (1, 0, 0) ≡ (0, 1, 0)": [57, 60, 80, 100, 138, 146, 148, 150, 175, 215, 249, 257, 262, 266, 279, 287, 302, 359, 370, 385, 406, 418, 445, 465, 481, 520, 529, 614, 628, 708], "q = (0, 0, 1/2)": [60, 60, 86, 86, 138, 138, 152, 152, 205, 205, 253, 253, 263, 263, 304, 304, 364, 364, 372, 372, 423, 423, 424, 424, 471, 471, 569, 569, 718, 718], "q = (1, 0, 1/2) ≡ (0, 1, 1/2)": [72, 72, 107, 107, 131, 131, 148, 148, 204, 204, 231, 231, 275, 275, 280, 280, 365, 365, 382, 382, 412, 412, 438, 438, 481, 481, 588, 588, 682, 682], "q = (1/2, 1/2, 0)": [78, 123, 126, 133, 175, 185, 201, 226, 248, 296, 296, 300, 310, 317, 332, 343, 354, 362, 402, 413, 424, 436, 450, 460, 468, 476, 492, 499, 610, 690], "q = (1/2, 1/2, 1/2)": [100, 100, 154, 154, 178, 178, 206, 206, 267, 267, 298, 298, 316, 316, 344, 344, 357, 357, 412, 412, 424, 424, 454, 454, 474, 474, 494, 494, 657, 657]}, "dispersion_cm-1": {"(ζ, 0, 0)": {"ζ = 0": [0, 0, 0, 75, 149, 152, 152, 168, 193, 222, 238, 242, 265, 266, 301, 333, 360, 367, 377, 387, 419, 419, 427, 441, 502, 523, 526, 591, 663, 719], "ζ = 1/2": [86, 123, 123, 126, 179, 190, 200, 223, 249, 287, 294, 301, 313, 331, 336, 343, 346, 359, 405, 411, 417, 442, 449, 469, 473, 479, 487, 489, 611, 690], "ζ = 1": [57, 60, 80, 100, 138, 146, 148, 150, 175, 215, 249, 257, 262, 266, 279, 287, 302, 359, 370, 385, 406, 418, 445, 465, 481, 520, 529, 614, 628, 708]}, "(0, ζ, 0)": {"ζ = 0": [0, 0, 0, 75, 130, 152, 152, 168, 193, 222, 239, 242, 261, 265, 301, 333, 340, 360, 368, 380, 387, 419, 427, 441, 502, 516, 526, 591, 641, 719], "ζ = 1/2": [46, 50, 78, 106, 127, 136, 152, 157, 173, 202, 249, 263, 267, 275, 278, 289, 331, 359, 369, 388, 413, 423, 430, 439, 495, 518, 527, 601, 636, 714], "ζ = 1": [57, 60, 80, 100, 138, 146, 148, 150, 175, 215, 249, 257, 262, 266, 279, 287, 302, 359, 370, 385, 406, 418, 445, 465, 481, 520, 529, 614, 628, 708]}, "(0, 0, ζ)": {"ζ = 0": [0, 0, 0, 75, 130, 152, 153, 182, 193, 222, 238, 261, 265, 266, 301, 333, 349, 360, 368, 377, 419, 419, 427, 427, 441, 523, 526, 591, 713, 719], "ζ = 1/4*": [34, 39, 72, 84, 131, 132, 147, 186, 189, 226, 234, 262, 263, 264, 299, 321, 356, 361, 367, 380, 417, 420, 426, 434, 444, 499, 548, 585, 715, 719], "ζ = 1/2": [60, 60, 86, 86, 138, 138, 152, 152, 205, 205, 253, 253, 263, 263, 304, 304, 364, 364, 372, 372, 423, 423, 424, 424, 471, 471, 569, 569, 718, 718]}}, "density_of_states": {"bin_width_cm-1": 40, "percent_of_modes": [0, 2, 6, 8, 7, 7, 8, 11, 7, 9, 11, 7, 6, 2, 1, 2, 2, 3]}, "mean_frequency_cm-1": 333, "mean_frequency_by_element_cm-1": {"Ca": 212, "Zr": 225, "O": 410}, "debye_temperature_of_the_mean_frequency_K": 639, "widest_gap_cm-1": 0, "zero_point_energy_meV_per_atom": 62.0, "vibrational_free_energy_meV_per_atom": {"50 K": 62, "100 K": 61, "200 K": 52, "298 K": 36, "600 K": -50, "1000 K": -221}, "vibrational_entropy_J_per_K_mol_atoms": {"50 K": 0.9, "100 K": 4.1, "200 K": 12.2, "298 K": 19.3, "600 K": 34.6, "1000 K": 46.9}, "isochoric_heat_capacity_J_per_K_mol_atoms": {"50 K": 2.3, "100 K": 7.5, "200 K": 15.8, "298 K": 19.8, "600 K": 23.4, "1000 K": 24.4}, "isochoric_specific_heat_at_298_K_J_per_g_K": 0.552, "mean_on_site_force_constant_N_per_m": {"Ca": 128, "Zr": 356, "O": 175}, "rms_displacement_along_one_axis_at_298_K_Å": {"Ca": 0.089, "Zr": 0.064, "O": 0.076}, "rms_displacement_along_one_axis_at_0_K_Å": {"Ca": 0.049, "Zr": 0.033, "O": 0.055}, "rms_displacement_by_axis_at_298_K_Å": {"Ca": {"a": 0.072, "b": 0.077, "c": 0.112}, "Zr": {"a": 0.061, "b": 0.069, "c": 0.062}, "O": {"a": 0.073, "b": 0.075, "c": 0.08}}}, "measured": ["Measured on CaZrO3 (Pnma): heat capacity 23.88 cal/(mol K) (298 K).", "Measured on CaZrO3 (Pnma): heat capacity 23.88 cal/(mol K), or 19.98 J/(K·mol of atoms) (298 K).", "Measured on CaZrO3 (Pnma): standard entropy 100.08 J/(mol K) (298 K).", "Measured on CaZrO3 (orthorhombic, Pnma): standard entropy 100 J/(mol K).", "Measured on CaZrO3 (Pnma): standard entropy 20.016 J/(K·mol of atoms) (298 K)."], "ground_state": {"method": "r²SCAN", "program": "dft", "energy_above_hull_meV_per_atom": 57, "magnetic_order": "none"}, "notes_on_the_results": {"notes": ["The optical frequencies at Γ are without the shift of the longitudinal modes, which takes none above the highest.", "The zone's boundary is listed only where a wave doubles the cell. The softest mode there has 48% of its kinetic energy on Zr, 28% on Ca and 24% on O.", "The spectrum has no gap wider than 6 cm⁻¹.", "The remaining notes are on the crystal's structure and ground state.", "The crystal lies 57 meV per atom above another structure of this formula, a measured one (COD 1532747) in space group Pnma."]}, "run_times": {"this_property": ["r²SCAN single point, 48 runs: from 8 s (10 atoms, 96 k-points) to 21 s (20 atoms, 48 k-points) on 4 vCPUs, summing to 13 min.", "r²SCAN single point, 50 runs (40 atoms, 24 k-points): 8 to 28 s each on 16 vCPUs, summing to 14 min.", "r²SCAN DFPT permittivity and Born charges with their ground state (10 atoms, 80 k-points, further k-points of its own for the field's response): 9 s on 16 vCPUs (Intel Xeon).", "phonopy, phonon spectrum and thermal properties from given force constants (10 atoms): 2 s on 4 vCPUs (AMD EPYC).", "phonopy, phonon density of states from given force constants (10 atoms): 2 s on 4 vCPUs (AMD EPYC).", "phonopy, phonon dispersion from given force constants (10 atoms): 1 s on 4 vCPUs (AMD EPYC).", "Together these used 4.7 vCPU-hours."]}}